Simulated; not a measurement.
{"formula": "FeSnSbO6", "space_group": "P-31c", "property": "band gap", "method": {"name": "HSE06, without phonons or spin–orbit coupling, but for the values that name the coupling", "program": "dft", "known_error": "In our tests on 44 magnetic insulators of 3d metals, HSE06 missed the measured gap, mostly an edge of absorption, by 0.7 eV on average, and was usually too wide."}, "notes": ["Excitations within a partly filled d shell can absorb light far below this gap.", "That is with the moments along c, and is only an estimate, since a magnet's band edges may be other states in the two methods.", "The remaining notes are on the crystal's structure and ground state.", "r²SCAN+U can choose the wrong magnetic order, or give one to a crystal that really has none."], "values": {"band_gap_eV": 3.51, "gap_type": "direct", "valence_top_at": "L", "conduction_bottom_at": "L", "least_direct_gap_eV": 3.51, "band_gap_with_spin_orbit_eV": 3.5, "sizes_of_the_largest_moments_within_atomic_spheres_μB": {"Fe": 4.15}}, "structure": {"cell": {"a": 5.193, "c": 8.752}, "sites": [["Fe", "2b", 0, 0, 0], ["Sn", "2c", "1/3", "2/3", 0.25], ["Sb", "2d", "2/3", "1/3", 0.25], ["O", "12i", 0.0108, 0.3428, 0.6274]], "relaxed_in": "r²SCAN+U (U = 2.5 eV on Fe)", "starting_structure": "a calculated one from the Alexandria database"}, "ground_state": {"method": "r²SCAN+U", "program": "dft", "energy_above_hull_meV_per_atom": 122, "band_gap_eV": 2.42, "band_gap_with_spin_orbit_eV": 2.42, "magnetic_order": "antiferromagnetic"}, "notes_on_the_results": {"notes": ["The gap with spin–orbit coupling is HSE06's, less the 0.01 eV that the coupling takes from the gap in r²SCAN+U on this structure.", "The remaining notes are on the crystal's structure and ground state.", "The crystal lies 122 meV per atom above another structure of this formula, one built by analogy with a form of CrSnSbO₆, in space group P4_2nm."]}, "run_times": {"this_property": ["HSE06 single point with band energies (18 atoms, 48 k-points, bands at 3 k-points, spin-polarised): 87 s on 16 vCPUs (Intel Xeon)."]}}